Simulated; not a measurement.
{"formula": "LaScIr", "space_group": "Pnma", "property": "Mössbauer parameters", "of": {"nucleus": "193Ir"}, "method": {"name": "r²SCAN", "program": "dft", "known_error": "These runs use's own PAW data, which differ from the ground state's."}, "notes": ["Spin–orbit coupling is left out, which can move the gradients at and beside Ir. In our tests it moved some heavy elements' by next to nothing, and Bi's in Bi₂Se₃ by over half."], "structure": {"cell": {"a": 7.237, "b": 4.772, "c": 8.206}, "sites": [["La", "4c", 0.0325, 0.25, 0.1762], ["Sc", "4c", 0.1295, 0.25, 0.581], ["Ir", "4c", 0.266, 0.25, 0.9196]], "relaxed_in": "r²SCAN", "starting_structure": "a guess, made by putting other elements into another crystal's structure, and relaxing or resizing it with learned potentials"}, "values": {"sites": {"Ir": {"isomer_shift_mm_per_s": 2.44, "quadrupole_splitting_mm_per_s": 6.8, "Vzz_1e21_V_per_m2": 44.0, "asymmetry": 0.13, "Vzz_axis": "at 35° to its shortest bond (to Sc)"}}}, "ground_state": {"method": "r²SCAN", "program": "dft", "energy_above_hull_meV_per_atom": 1, "magnetic_order": "none"}, "notes_on_the_results": {"notes": ["The parameters are for atoms at rest. Velocities are for the γ ray of 73 keV. The splitting has the sign of eQVzz, for the ground level's tabulated quadrupole moment Q of +751 mb (Stone, IAEA, INDC(NDS)-0833, 2021).", "By Löwdin's projections in the DFT code, Ir's d orbitals hold 8.11 electrons, and dxy + dx²−y² − (dxz + dyz)/2 − dz² is +0.03, with z along the axis of Vzz. These counts move charge from anions to cations, so they compare only between sites with like neighbours, and to about 0.03 electron. A positive imbalance makes Vzz more positive, but uneven p orbitals, which aren't counted, often outweigh it.", "The isomer shift is against Ir metal, from the density at the nucleus by a straight line that is fitted to the measured shifts of 7 sites. So few sites make the known error itself unsure, and five of them are complex ions, which we calculated in salts of our own choice."]}, "run_times": {"this_property": ["r²SCAN single point with electric field gradients (12 atoms, 672 k-points): 1.8 min on 4 vCPUs (Intel Xeon).", "r²SCAN single point with electric field gradients on a coarser k-mesh as a check (12 atoms, 320 k-points): 28 s on 4 vCPUs (Intel Xeon).", "r²SCAN single point (12 atoms, 320 k-points): 10 s on 16 vCPUs (AMD EPYC).", "Together these used 12 vCPU-minutes."]}}